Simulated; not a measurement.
{"material": "amorphous SiO₂/largely crystalline HfO₂ with an oxide layer of 50% Ca and 50% Ce, at 10.9×10¹⁴ cations/cm²", "family": "thinner and thicker dipole layers between amorphous silica and largely crystalline hafnia", "design": {"dopant": "Ca", "codopant": "Ce", "share": 50, "cations": 12}, "added_cations_1e14_per_cm2": {"Ca": 5.44, "Ce": 5.44}, "method": "Learned potentials made this structure. NEP89 quenched the two films, and PET-MAD relaxed them, and then, with every mass set to 25 u, melted the middle of the stack at 5000 K, held it at 3200 K for 4.5 ps, cooled it to 1400 K in 9 ps and then to 100 K, and relaxed it. r²SCAN at 500 eV (PAW, Γ point, dipole correction) then relaxed it for up to 12 steps, towards 0.12 eV/Å. Atoms tagged 0 stayed where the potentials put them, and those tagged 2 moved as one body. The undoped stacks' and crystalline oxides' values were calculated beforehand in the DFT code, with the same PAW files. A threshold shift is the vacuum step of a blank, which is the same stack with a layer of HfO₂, less this stack's. The blank's layer has as many cations as this one. What HSE06 adds to the blank is taken from a blank with eight. No cell was tested for whether bonds still join the silica to the hafnia.", "check_against_measurements": "At this dose the method failed its check. With La, Al and Y, mean shifts from the blank were 0.37 V off, where predicting no shift gives 0.29, though the three came out in the measured order. From the stack with no layer, which wasn't the check's zero, they were 0.20 V off. The measured values were interpolated or scaled from other doses, and the other elements and quantities are unchecked at this one. No measured shift was compared for Ca. No measured shift was compared for Ce.", "limits": "There is no silicon channel, gate metal or fixed charge, and the layer was put at the interface by hand. The potentials have no explicit long-range electrostatics. PET-MAD's energies favour large dipoles more than r²SCAN's do, so it probably exaggerates differences between layers. The slab's free faces can set its gap. The melt's height is fixed by an assumed volume for each oxide, which the added thickness mostly repeats.", "note": "This is one small glass. Its step scatters from glass to glass by 0.6 to 1.2 V, depending on the layer, so only the mean of many is a prediction. A state's shares are as the DFT code divides it among the atoms, and another division would give other shares.", "zero_of_the_shifts": "The blank only adds HfO₂ to HfO₂, which should shift nothing, yet its vacuum step lies 0.41 ± 0.05 V from that of the stack with no layer, for an unknown cause. So the zero of these shifts is unsure by about that much, and those from the blank were mostly more negative than the measured ones.", "threshold_shift_of_all_cells_V": {"mean": -0.842, "standard_error": 0.06, "cells": 122, "mean_from_the_stack_with_no_layer": -0.416}, "r2SCAN": {"vacuum_step_hafnia_less_silica_eV": -0.91, "slab_gap_eV": 1.253, "highest_filled_state_shares": {"Si": 0.0, "O": 0.96, "Hf": 0.04, "Ca": 0.0, "Ce": 0.0}, "lowest_empty_state_shares": {"Si": 0.0, "O": 0.03, "Hf": 0.0, "Ca": 0.0, "Ce": 0.96}, "threshold_shift_V": -0.674, "largest_force_left_eV_per_angstrom": 0.118, "dopants": {"Ca": {"effective_coordination_number": 5.07, "oxygen_bond_angstrom": 2.355, "share_of_its_oxygens_on_Si": 0.33, "share_of_its_oxygens_on_Hf": 0.6}, "Ce": {"effective_coordination_number": 5.21, "oxygen_bond_angstrom": 2.24, "share_of_its_oxygens_on_Si": 0.3, "share_of_its_oxygens_on_Hf": 0.67}}, "Si_O_Si_bridges": 41, "oxygens_on_one_Si": 15, "O_O_bonds": 0}, "structure_from_the_learned_potentials": {"cell_angstrom": [10.5, 10.5, 30.0], "elements": "Si Si O O O O O Si O O Si O O O Si O O O Si O O Si Si O O O O Si O O O O Si O Si O Si O Si O O O O O Si O Si Si Si O O Si Si O O O O O O Si O O O O O Si O Si Si O Si O O O O Hf O Hf Hf Hf O O O O O O Hf Hf Hf O O O Hf Hf Hf O O O O O Hf O O O O Hf Hf O O Hf O Hf O O O Hf Hf O O O Hf Hf O O Hf O Hf Hf O Hf O Hf O O O O O O O O O O O O Ca O Ca O O O O Ce Ca O O O O O Ce O Ce Ca O Ce O O Ce Ca O Ce O O O Ca", "tags": "000111010100000011001001000110110001111011011111100000000101101100010110222122122112112112122112112122221111222212121212121111222122111111112222111111111111111111111111111111", "positions_angstrom": [[7.484, 8.54, 6.039], [7.099, 0.85, 6.028], [1.597, 6.34, 5.697], [1.732, 2.052, 16.35], [3.258, 5.51, 14.951], [8.546, 0.418, 11.302], [4.735, 9.194, 8.706], [2.295, 7.639, 11.175], [6.748, 2.186, 5.161], [0.813, 0.935, 10.967], [2.865, 2.581, 6.164], [6.34, 3.605, 7.272], [8.898, 7.745, 6.086], [1.711, 3.65, 5.727], [1.023, 4.974, 6.338], [5.766, 0.5, 6.927], [5.022, 6.355, 16.447], [3.586, 0.275, 12.749], [5.43, 6.338, 5.803], [4.28, 2.982, 5.524], [6.828, 2.547, 10.829], [6.027, 9.98, 8.178], [9.657, 0.68, 7.858], [9.735, 3.148, 11.014], [5.428, 6.012, 7.418], [2.886, 7.628, 7.654], [1.308, 4.886, 7.94], [4.09, 5.021, 16.254], [9.504, 8.323, 10.512], [9.919, 5.189, 6.147], [6.762, 10.477, 9.51], [10.253, 2.973, 15.007], [6.574, 5.019, 8.055], [10.076, 2.051, 8.652], [5.82, 3.424, 5.731], [1.566, 3.081, 9.856], [7.434, 1.452, 11.9], [7.712, 9.863, 14.228], [3.574, 4.981, 11.254], [6.456, 7.503, 5.373], [3.478, 4.653, 9.612], [1.164, 6.869, 10.365], [7.07, 8.876, 7.587], [3.59, 6.679, 11.356], [6.469, 4.101, 11.014], [6.486, 4.865, 9.612], [9.351, 4.668, 11.408], [0.479, 1.562, 15.41], [8.233, 9.65, 10.224], [3.097, 2.569, 7.764], [2.08, 8.963, 5.568], [1.762, 10.338, 6.398], [2.645, 7.499, 6.049], [8.332, 1.097, 7.048], [2.472, 10.2, 7.842], [7.482, 9.965, 5.227], [10.321, 6.966, 8.097], [2.778, 8.878, 10.163], [4.007, 6.961, 5.36], [10.175, 7.066, 9.742], [6.12, 0.587, 12.305], [2.395, 1.121, 5.643], [9.231, 10.053, 8.915], [5.08, 4.482, 11.719], [0.201, 0.15, 6.727], [9.241, 6.435, 6.976], [7.943, 5.784, 7.667], [0.258, 2.213, 10.145], [3.154, 8.936, 8.576], [9.44, 5.678, 10.178], [2.387, 3.83, 8.727], [5.884, 4.93, 5.075], [5.591, 4.136, 22.908], [5.594, 7.636, 22.902], [8.119, 0.643, 23.103], [5.472, 10.04, 17.635], [8.116, 7.641, 23.1], [4.335, 0.636, 24.486], [7.87, 5.677, 19.586], [9.584, 4.138, 24.498], [2.865, 7.633, 23.093], [9.505, 10.173, 20.429], [1.552, 9.275, 21.156], [0.344, 0.649, 22.904], [1.352, 5.741, 21.136], [0.248, 5.519, 15.983], [4.336, 4.134, 24.491], [0.142, 7.164, 17.007], [5.401, 4.206, 20.774], [5.625, 2.388, 24.866], [5.166, 1.484, 18.29], [0.34, 4.136, 22.915], [9.585, 7.639, 24.487], [0.551, 7.601, 20.555], [0.268, 3.82, 20.848], [3.185, 2.382, 24.92], [10.306, 8.464, 18.755], [1.251, 3.846, 19.052], [0.376, 9.391, 24.849], [7.565, 10.078, 18.231], [1.753, 9.387, 23.382], [0.343, 7.635, 22.904], [2.869, 0.639, 23.095], [3.186, 9.384, 24.907], [9.719, 2.098, 20.828], [0.726, 0.656, 20.762], [2.685, 5.34, 19.443], [6.92, 7.392, 18.88], [8.435, 5.894, 24.919], [9.588, 0.64, 24.489], [5.596, 0.646, 22.906], [1.749, 2.386, 23.394], [4.375, 9.094, 18.894], [5.624, 9.387, 24.853], [4.212, 5.907, 20.53], [7.001, 5.889, 23.391], [6.499, 2.808, 17.321], [8.116, 4.14, 23.112], [7.677, 4.128, 16.262], [3.186, 5.889, 24.917], [8.33, 8.721, 19.58], [7.003, 9.391, 23.39], [1.674, 2.387, 21.341], [6.468, 8.788, 16.288], [1.738, 0.017, 12.473], [6.657, 1.067, 16.121], [4.334, 7.634, 24.481], [1.748, 5.884, 23.394], [8.438, 9.39, 24.918], [8.276, 10.073, 16.108], [0.375, 5.891, 24.865], [7.001, 2.39, 23.396], [6.767, 5.735, 21.264], [1.724, 7.026, 18.897], [7.068, 9.398, 21.024], [4.975, 8.569, 13.681], [9.269, 4.364, 19.75], [8.951, 6.087, 17.812], [9.124, 7.072, 20.59], [1.786, 0.796, 19.036], [8.437, 2.389, 24.925], [5.624, 5.888, 24.858], [0.377, 2.386, 24.868], [2.865, 4.135, 23.109], [8.148, 7.999, 12.931], [3.778, 3.471, 19.821], [9.868, 3.88, 17.452], [7.669, 6.24, 14.433], [1.855, 8.44, 12.519], [9.994, 5.076, 12.827], [8.138, 2.263, 18.328], [7.834, 1.225, 20.158], [5.13, 9.402, 11.194], [0.978, 0.742, 14.103], [7.736, 4.721, 11.866], [6.68, 2.608, 21.246], [9.93, 0.658, 16.243], [4.826, 3.571, 16.287], [3.581, 7.829, 15.044], [2.455, 4.44, 12.2], [2.958, 2.377, 18.113], [2.259, 9.243, 18.205], [7.846, 2.281, 13.247], [7.244, 6.744, 16.449], [9.156, 8.225, 16.151], [4.111, 9.939, 16.089], [8.42, 4.12, 14.242], [5.292, 7.891, 20.617], [7.192, 8.649, 11.074], [5.538, 0.113, 14.292], [1.83, 8.091, 16.242], [3.094, 4.872, 17.531], [6.38, 4.345, 18.94], [1.378, 4.553, 14.11]]}, "structure_after_r2SCAN": {"cell_angstrom": [10.5, 10.5, 30.0], "elements": "Si Si O O O O O Si O O Si O O O Si O O O Si O O Si Si O O O O Si O O O O Si O Si O Si O Si O O O O O Si O Si Si Si O O Si Si O O O O O O Si O O O O O Si O Si Si O Si O O O O Hf O Hf Hf Hf O O O O O O Hf Hf Hf O O O Hf Hf Hf O O O O O Hf O O O O Hf Hf O O Hf O Hf O O O Hf Hf O O O Hf Hf O O Hf O Hf Hf O Hf O Hf O O O O O O O O O O O O Ca O Ca O O O O Ce Ca O O O O O Ce O Ce Ca O Ce O O Ce Ca O Ce O O O Ca", "tags": "000111010100000011001001000110110001111011011111100000000101101100010110222122122112112112122112112122221111222212121212121111222122111111112222111111111111111111111111111111", "positions_angstrom": [[7.484, 8.54, 6.039], [7.099, 0.85, 6.028], [1.597, 6.34, 5.697], [1.532, 1.863, 16.208], [3.14, 5.31, 14.828], [8.53, 0.36, 11.294], [4.735, 9.194, 8.706], [2.329, 7.515, 11.12], [6.748, 2.186, 5.161], [0.806, 0.9, 10.925], [2.865, 2.581, 6.164], [6.34, 3.605, 7.272], [8.898, 7.745, 6.086], [1.711, 3.65, 5.727], [1.023, 4.974, 6.338], [5.766, 0.5, 6.927], [4.865, 6.145, 16.346], [3.516, 0.156, 12.707], [5.43, 6.338, 5.803], [4.28, 2.982, 5.524], [6.775, 2.449, 10.738], [6.027, 9.98, 8.178], [9.657, 0.68, 7.858], [9.761, 3.131, 11.022], [5.428, 6.012, 7.418], [2.886, 7.628, 7.654], [1.308, 4.886, 7.94], [3.985, 4.779, 16.108], [9.658, 8.33, 10.536], [9.919, 5.189, 6.147], [6.785, 10.413, 9.515], [10.179, 2.705, 14.664], [6.574, 5.019, 8.055], [10.076, 2.051, 8.652], [5.82, 3.424, 5.731], [1.576, 3.072, 9.851], [7.317, 1.322, 11.814], [7.606, 9.62, 14.094], [3.607, 4.944, 11.181], [6.456, 7.503, 5.373], [3.52, 4.614, 9.554], [1.216, 6.733, 10.302], [7.07, 8.876, 7.587], [3.698, 6.646, 11.228], [6.447, 4.002, 10.964], [6.466, 4.842, 9.608], [9.336, 4.65, 11.363], [0.351, 1.317, 15.212], [8.28, 9.599, 10.202], [3.097, 2.569, 7.764], [2.08, 8.963, 5.568], [1.762, 10.338, 6.398], [2.645, 7.499, 6.049], [8.332, 1.097, 7.048], [2.472, 10.2, 7.842], [7.482, 9.965, 5.227], [10.321, 6.966, 8.097], [2.74, 8.83, 10.158], [4.007, 6.961, 5.36], [10.218, 7.036, 9.736], [6.035, 0.38, 12.137], [2.395, 1.121, 5.643], [9.255, 10.023, 8.895], [5.067, 4.375, 11.697], [0.201, 0.15, 6.727], [9.241, 6.435, 6.976], [7.943, 5.784, 7.667], [0.274, 2.199, 10.134], [3.154, 8.936, 8.576], [9.402, 5.686, 10.155], [2.384, 3.818, 8.71], [5.884, 4.93, 5.075], [5.448, 3.75, 22.744], [5.451, 7.25, 22.737], [7.976, 0.256, 22.938], [5.334, 9.77, 17.477], [7.973, 7.254, 22.935], [4.192, 0.25, 24.321], [7.748, 5.316, 19.435], [9.442, 3.752, 24.333], [2.722, 7.247, 22.928], [9.333, 9.862, 20.222], [1.394, 8.902, 20.977], [0.201, 0.263, 22.74], [1.228, 5.364, 20.971], [0.048, 5.22, 15.808], [4.193, 3.748, 24.326], [0.001, 6.854, 16.873], [5.262, 3.854, 20.633], [5.482, 2.002, 24.701], [4.981, 1.219, 18.072], [0.198, 3.75, 22.75], [9.442, 7.253, 24.322], [0.396, 7.215, 20.415], [0.145, 3.451, 20.694], [3.042, 1.996, 24.756], [10.172, 8.128, 18.63], [1.128, 3.493, 18.881], [0.234, 9.004, 24.684], [7.41, 9.765, 18.095], [1.61, 9.0, 23.217], [0.2, 7.249, 22.739], [2.726, 0.253, 22.93], [3.043, 8.998, 24.742], [9.579, 1.751, 20.703], [0.572, 0.285, 20.61], [2.56, 4.995, 19.288], [6.773, 7.033, 18.713], [8.292, 5.508, 24.754], [9.445, 0.254, 24.324], [5.453, 0.26, 22.742], [1.606, 2.0, 23.23], [4.263, 8.806, 18.741], [5.482, 9.001, 24.688], [4.086, 5.572, 20.36], [6.858, 5.502, 23.226], [6.372, 2.556, 17.149], [7.974, 3.753, 22.947], [7.6, 3.87, 16.124], [3.044, 5.503, 24.752], [8.178, 8.373, 19.425], [6.861, 9.004, 23.225], [1.537, 2.007, 21.158], [6.342, 8.523, 16.14], [1.708, -0.183, 12.337], [6.518, 0.78, 15.978], [4.191, 7.247, 24.316], [1.606, 5.497, 23.229], [8.295, 9.003, 24.753], [8.142, 9.818, 15.973], [0.232, 5.505, 24.7], [6.858, 2.004, 23.232], [6.64, 5.351, 21.1], [1.553, 6.648, 18.716], [6.944, 9.017, 20.873], [4.857, 8.382, 13.538], [9.149, 4.004, 19.585], [8.839, 5.803, 17.694], [8.967, 6.728, 20.435], [1.615, 0.433, 18.854], [8.294, 2.002, 24.76], [5.482, 5.501, 24.693], [0.234, 2.0, 24.703], [2.722, 3.749, 22.944], [8.228, 7.762, 12.854], [3.63, 3.137, 19.683], [9.76, 3.548, 17.314], [7.557, 6.022, 14.324], [1.881, 8.24, 12.496], [9.934, 5.12, 12.779], [8.004, 1.94, 18.121], [7.72, 0.908, 19.982], [5.188, 9.058, 11.131], [0.905, 0.402, 13.994], [7.722, 4.608, 11.806], [6.509, 2.231, 21.069], [9.75, 0.482, 16.048], [4.79, 3.377, 16.034], [3.468, 7.612, 14.919], [2.423, 4.508, 12.101], [2.783, 2.042, 18.004], [2.133, 8.87, 18.127], [7.602, 2.146, 13.192], [7.108, 6.5, 16.341], [9.042, 7.967, 16.021], [3.974, 9.659, 15.931], [8.374, 3.955, 14.134], [5.147, 7.556, 20.469], [7.299, 8.488, 10.975], [5.428, -0.068, 14.13], [1.701, 7.794, 16.111], [2.999, 4.529, 17.376], [6.246, 3.987, 18.778], [1.289, 4.375, 13.971]]}, "run_times": ["melt and quench of 2 cells with the learned potential PET-MAD, 64 runs (174 atoms): 2,897 to 6,172 s each on 4 vCPUs (AMD EPYC, Intel Xeon).", "r²SCAN relaxation, 128 runs (174 atoms): 492 to 6,508 s each on 16 vCPUs (AMD EPYC, Intel Xeon).", "HSE06 single point, 3 runs (174 atoms): 1,021 to 1,399 s each on 16 vCPUs (Intel Xeon)."]}